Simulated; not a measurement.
{"series": "Monolayers of CuInP₂S₆'s type, with Ag, Ga and X", "what_changes": "the element X", "about": "These values are gathered from the members' own records, and the series may have further members that aren't given here. A pair of members is compared in the methods that have both. The methods disagree on it if two put it in opposite orders, each by more than any stated margin, and it's otherwise too close to tell if one is within that margin. Signs are counted likewise. A percentage is null where the mean size is within the margin. Agreement between methods doesn't show that they're right.", "quantities": [{"quantity": "the size of the polarisation, in pC/m", "methods_and_checks": ["Plane-wave PAW DFT in VASP, for free-standing layers with static nuclei, each in its method's own structure. Any values in HSE06 or the RPA are instead single points on the r²SCAN+rVV10 structures. Each layer's type of structure is assumed, and it may never have been made in that form. The cell is hexagonal, with 10 atoms. The polar shift is the height of the mobile ion (Cu or Ag) over the middle of the chalcogens' two planes. The barrier is the top of the path over the polar form, with that form's lattice held. Polarisations, energies and gaps weren't checked against measurements. r²SCAN+rVV10's polar displacements are 21% off those measured in bulk crystals."], "members": [{"member": "AgGaP₂Se₆", "r²SCAN+rVV10": 0.0, "r²SCAN": 0.0, "PBEsol": 0.0, "LDA": 0.0}, {"member": "AgGaP₂S₆", "r²SCAN+rVV10": 0.0, "r²SCAN": 0.0, "PBEsol": 0.0, "LDA": 0.0}], "agreement": {"margin": 0.1, "all methods": {"on_each_member's_sign": {"agree": 0, "disagree": 0, "too_close_to_tell": 2}, "on_each_pair's_order": {"agree": 0, "disagree": 0, "too_close_to_tell": 1}}, "r²SCAN against r²SCAN+rVV10": {"on_each_member's_sign": {"agree": 0, "disagree": 0, "too_close_to_tell": 2}, "on_each_pair's_order": {"agree": 0, "disagree": 0, "too_close_to_tell": 1}, "mean_difference": 0.0, "mean_absolute_difference_as_percent_of_the_mean_size": null, "mean_absolute_difference_in_changes_between_members_as_percent_of_their_mean_size": null}, "PBEsol against r²SCAN+rVV10": {"on_each_member's_sign": {"agree": 0, "disagree": 0, "too_close_to_tell": 2}, "on_each_pair's_order": {"agree": 0, "disagree": 0, "too_close_to_tell": 1}, "mean_difference": 0.0, "mean_absolute_difference_as_percent_of_the_mean_size": null, "mean_absolute_difference_in_changes_between_members_as_percent_of_their_mean_size": null}, "LDA against r²SCAN+rVV10": {"on_each_member's_sign": {"agree": 0, "disagree": 0, "too_close_to_tell": 2}, "on_each_pair's_order": {"agree": 0, "disagree": 0, "too_close_to_tell": 1}, "mean_difference": 0.0, "mean_absolute_difference_as_percent_of_the_mean_size": null, "mean_absolute_difference_in_changes_between_members_as_percent_of_their_mean_size": null}}}, {"quantity": "the energy with no polar shift over the polar form's, on that form's lattice, in meV per cell", "methods_and_checks": ["Plane-wave PAW DFT in VASP, for free-standing layers with static nuclei, each in its method's own structure. Any values in HSE06 or the RPA are instead single points on the r²SCAN+rVV10 structures. Each layer's type of structure is assumed, and it may never have been made in that form. The cell is hexagonal, with 10 atoms. The polar shift is the height of the mobile ion (Cu or Ag) over the middle of the chalcogens' two planes. The barrier is the top of the path over the polar form, with that form's lattice held. Polarisations, energies and gaps weren't checked against measurements. r²SCAN+rVV10's polar displacements are 21% off those measured in bulk crystals."], "members": [{"member": "AgGaP₂Se₆", "r²SCAN+rVV10": 0.0, "r²SCAN": -0.01, "PBEsol": 0.0, "LDA": 0.0}, {"member": "AgGaP₂S₆", "r²SCAN+rVV10": 0.0, "r²SCAN": -0.02, "PBEsol": 0.0, "LDA": 0.0}], "agreement": {"margin": 0.5, "all methods": {"on_each_member's_sign": {"agree": 0, "disagree": 0, "too_close_to_tell": 2}, "on_each_pair's_order": {"agree": 0, "disagree": 0, "too_close_to_tell": 1}}, "r²SCAN against r²SCAN+rVV10": {"on_each_member's_sign": {"agree": 0, "disagree": 0, "too_close_to_tell": 2}, "on_each_pair's_order": {"agree": 0, "disagree": 0, "too_close_to_tell": 1}, "mean_difference": -0.015, "mean_absolute_difference_as_percent_of_the_mean_size": null, "mean_absolute_difference_in_changes_between_members_as_percent_of_their_mean_size": null}, "PBEsol against r²SCAN+rVV10": {"on_each_member's_sign": {"agree": 0, "disagree": 0, "too_close_to_tell": 2}, "on_each_pair's_order": {"agree": 0, "disagree": 0, "too_close_to_tell": 1}, "mean_difference": 0.0, "mean_absolute_difference_as_percent_of_the_mean_size": null, "mean_absolute_difference_in_changes_between_members_as_percent_of_their_mean_size": null}, "LDA against r²SCAN+rVV10": {"on_each_member's_sign": {"agree": 0, "disagree": 0, "too_close_to_tell": 2}, "on_each_pair's_order": {"agree": 0, "disagree": 0, "too_close_to_tell": 1}, "mean_difference": 0.0, "mean_absolute_difference_as_percent_of_the_mean_size": null, "mean_absolute_difference_in_changes_between_members_as_percent_of_their_mean_size": null}}}, {"quantity": "the polar shift, in Å", "methods_and_checks": ["Plane-wave PAW DFT in VASP, for free-standing layers with static nuclei, each in its method's own structure. Any values in HSE06 or the RPA are instead single points on the r²SCAN+rVV10 structures. Each layer's type of structure is assumed, and it may never have been made in that form. The cell is hexagonal, with 10 atoms. The polar shift is the height of the mobile ion (Cu or Ag) over the middle of the chalcogens' two planes. The barrier is the top of the path over the polar form, with that form's lattice held. Polarisations, energies and gaps weren't checked against measurements. r²SCAN+rVV10's polar displacements are 21% off those measured in bulk crystals."], "members": [{"member": "AgGaP₂Se₆", "r²SCAN+rVV10": 0.0, "r²SCAN": 0.002, "PBEsol": 0.0, "LDA": 0.001}, {"member": "AgGaP₂S₆", "r²SCAN+rVV10": -0.002, "r²SCAN": 0.001, "PBEsol": 0.001, "LDA": 0.0}], "agreement": {"margin": 0.01, "all methods": {"on_each_member's_sign": {"agree": 0, "disagree": 0, "too_close_to_tell": 2}, "on_each_pair's_order": {"agree": 0, "disagree": 0, "too_close_to_tell": 1}}, "r²SCAN against r²SCAN+rVV10": {"on_each_member's_sign": {"agree": 0, "disagree": 0, "too_close_to_tell": 2}, "on_each_pair's_order": {"agree": 0, "disagree": 0, "too_close_to_tell": 1}, "mean_difference": 0.0025, "mean_absolute_difference_as_percent_of_the_mean_size": null, "mean_absolute_difference_in_changes_between_members_as_percent_of_their_mean_size": null}, "PBEsol against r²SCAN+rVV10": {"on_each_member's_sign": {"agree": 0, "disagree": 0, "too_close_to_tell": 2}, "on_each_pair's_order": {"agree": 0, "disagree": 0, "too_close_to_tell": 1}, "mean_difference": 0.0015, "mean_absolute_difference_as_percent_of_the_mean_size": null, "mean_absolute_difference_in_changes_between_members_as_percent_of_their_mean_size": null}, "LDA against r²SCAN+rVV10": {"on_each_member's_sign": {"agree": 0, "disagree": 0, "too_close_to_tell": 2}, "on_each_pair's_order": {"agree": 0, "disagree": 0, "too_close_to_tell": 1}, "mean_difference": 0.0015, "mean_absolute_difference_as_percent_of_the_mean_size": null, "mean_absolute_difference_in_changes_between_members_as_percent_of_their_mean_size": null}}}, {"quantity": "the gap, in eV", "methods_and_checks": ["Plane-wave PAW DFT in VASP, for free-standing layers with static nuclei, each in its method's own structure. Any values in HSE06 or the RPA are instead single points on the r²SCAN+rVV10 structures. Each layer's type of structure is assumed, and it may never have been made in that form. The cell is hexagonal, with 10 atoms. The polar shift is the height of the mobile ion (Cu or Ag) over the middle of the chalcogens' two planes. The barrier is the top of the path over the polar form, with that form's lattice held. Polarisations, energies and gaps weren't checked against measurements. r²SCAN+rVV10's polar displacements are 21% off those measured in bulk crystals."], "members": [{"member": "AgGaP₂Se₆", "r²SCAN+rVV10": 1.286, "r²SCAN": 1.269, "PBEsol": 1.017, "PBEsol with spin–orbit coupling": 0.956, "LDA": 0.989, "HSE06": 1.844}, {"member": "AgGaP₂S₆", "r²SCAN+rVV10": 1.707, "r²SCAN": 1.688, "PBEsol": 1.388, "PBEsol with spin–orbit coupling": 1.379, "LDA": 1.375, "HSE06": 2.406}], "agreement": {"margin": 0.02, "all methods": {"on_each_member's_sign": {"agree": 2, "disagree": 0}, "on_each_pair's_order": {"agree": 1, "disagree": 0}}, "r²SCAN against r²SCAN+rVV10": {"on_each_member's_sign": {"agree": 2, "disagree": 0}, "on_each_pair's_order": {"agree": 1, "disagree": 0}, "mean_difference": -0.018, "mean_absolute_difference_as_percent_of_the_mean_size": 1.2, "mean_absolute_difference_in_changes_between_members_as_percent_of_their_mean_size": 0.5}, "PBEsol against r²SCAN+rVV10": {"on_each_member's_sign": {"agree": 2, "disagree": 0}, "on_each_pair's_order": {"agree": 1, "disagree": 0}, "mean_difference": -0.294, "mean_absolute_difference_as_percent_of_the_mean_size": 19.6, "mean_absolute_difference_in_changes_between_members_as_percent_of_their_mean_size": 11.9}, "PBEsol with spin–orbit coupling against r²SCAN+rVV10": {"on_each_member's_sign": {"agree": 2, "disagree": 0}, "on_each_pair's_order": {"agree": 1, "disagree": 0}, "mean_difference": -0.329, "mean_absolute_difference_as_percent_of_the_mean_size": 22.0, "mean_absolute_difference_in_changes_between_members_as_percent_of_their_mean_size": 0.5}, "LDA against r²SCAN+rVV10": {"on_each_member's_sign": {"agree": 2, "disagree": 0}, "on_each_pair's_order": {"agree": 1, "disagree": 0}, "mean_difference": -0.315, "mean_absolute_difference_as_percent_of_the_mean_size": 21.0, "mean_absolute_difference_in_changes_between_members_as_percent_of_their_mean_size": 8.3}, "HSE06 against r²SCAN+rVV10": {"on_each_member's_sign": {"agree": 2, "disagree": 0}, "on_each_pair's_order": {"agree": 1, "disagree": 0}, "mean_difference": 0.629, "mean_absolute_difference_as_percent_of_the_mean_size": 42.0, "mean_absolute_difference_in_changes_between_members_as_percent_of_their_mean_size": 33.5}}}]}